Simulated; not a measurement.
{"formula": "Pd8SnGe2", "space_group": "C2/m", "property": "Bader charges", "method": {"name": "r²SCAN, with Bader's analysis of the density", "program": "our DFT code", "known_error": "In our tests on over 100 crystals, our DFT code's and VASP's mean charges of an element differed by 0.01 e in the median, and by about 0.3 e at most, in perchlorates, where our DFT code's match a calculation with all the electrons."}, "notes": ["Sites are numbered by element in the order of the structure's list, and are given only where an element's atoms differ by 0.05 e or more.", "A Bader charge is not an oxidation state: in a salt it's usually smaller, and in an alloy it also counts how the atoms share the space.", "Our own script averages the atoms' charges, and gives any maximum of the density on a bond between two like atoms of a non-metal or metalloid to those atoms.", "Electrons between the atoms, as in an electride, count as an atom's unless the density has a maximum there.", "The values leave out spin–orbit coupling."], "structure": {"cell": {"a": 14.549, "b": 4.029, "c": 6.294, "beta": 111.43}, "sites": [["Pd", "4i", 0.0958, 0, 0.4715], ["Pd", "4i", 0.1758, 0, 0.9478], ["Pd", "4i", 0.3141, 0, 0.7158], ["Pd", "4i", 0.4672, 0, 0.2466], ["Sn", "2a", 0, 0, 0], ["Ge", "4i", 0.3106, 0, 0.319]], "relaxed_in": "r²SCAN", "starting_structure": "a calculated one from the Alexandria database"}, "values": {"mean_charges_e": {"Pd": -0.23, "Sn": 0.78, "Ge": 0.53}, "charges_of_unlike_sites_e": {"Pd1": -0.23, "Pd2": -0.26, "Pd3": -0.15, "Pd4": -0.28}, "mean_basin_volumes_Å3": {"Pd": 16.3, "Sn": 16.4, "Ge": 12.4}}, "ground_state": {"method": "r²SCAN", "program": "our DFT code", "energy_above_hull_meV_per_atom": 34, "magnetic_order": "none"}, "run_times": {"this_property": ["Our DFT code, r²SCAN single point with Bader charges (11 atoms, 512 k-points): 18 s on 16 vCPUs (AMD EPYC)."]}}